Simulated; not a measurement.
{"material": "amorphous Ta₆₂Ge₁₇Ti₁₃Hf₈ oxide", "family": "optical oxide films and glasses", "design": {"base": "Ta", "second": "Ti", "second_percent": 13, "third": "Ge", "third_percent": 17, "fourth": "Hf", "fourth_percent": 8}, "nominal_atomic_percent": {"Ge": 5.14, "Hf": 2.42, "O": 69.79, "Ta": 18.73, "Ti": 3.93}, "method": "The learned potential PET-MAD-S 1.6 cooled 6 melts of about 98 atoms (starting temperature 3900 to 4300 K) at 87 to 95 K/ps, with its pressure corrected to DFT's, to 45% of their starting temperature, and then to 300 K in a few ps. r²SCAN+rVV10 then relaxed each glass's atoms and volume at 0 K. Springs kept the hot anions from pairing. So fast a quench leaves more disorder than a real glass has, and the composition may really crystallise or unmix. VASP then calculated the cells in r²SCAN+rVV10 at one k-point, without spin. A cell counts as relaxed if no force is over 0.15 eV/Å. A learned potential proposes how the ions follow a strain or a field, and directions in which it slides are pinned. That can leave one cell's modulus a fifth too high. The moduli are Voigt's averages, an upper bound. Neighbours are counted within 1.32 times the cation's usual distance to its three nearest anions, and their means are over the cations. The mean bond length averages each kind of bond's median. The formation energy is from the elements' crystals and molecules, whose runs had their own cutoff and k-meshes, with no correction. The electrons' responses are plain r²SCAN's. The spectrum is of independent electrons on a finer mesh, with the empty bands raised by HSE06's shift. Tauc's line is fitted where α is 30,000 to 200,000 per cm, and no gap is given where it ends well below the cells' lowest transitions. The index is at 633 nm, from ε∞ in a finite field, with that spectrum's dispersion.", "check_against_measurements": {"summary": "Against measurements on dense films and bulk glasses of oxides and oxynitrides, this method's mean error, and its root-mean-square error in a change, were: density 1% low and 5% (45 cases); Young's modulus 18% low and 21% (29 cases); index 1% high and 3% (34 cases); dielectric constant κ 3% low and 37% (76 cases); Tauc gap 13% low and 23% (31 cases, and 1 with no value). Over amorphous materials of all sorts, they were 1% high and 2% for 50 bond lengths, and 1% high and 13% for 53 coordination numbers. No formation energy or thermal conductivity was compared.", "properties": {"density": {"bar": "met", "least_change_taken_as_resolved": "12%"}, "Young's modulus": {"bar": "missed, with an error in a change of 21% (23% among films), against a bar of 11% and 64% for predicting no change", "least_change_taken_as_resolved": "26%"}, "refractive index": {"bar": "missed, with an error in a change of 4.1% among films, against a bar of 3.5% and 19% for predicting no change", "least_change_taken_as_resolved": "7%"}, "dielectric constant κ": {"bar": "missed, with an error in a change of 37% (45% among films), against a bar of 15% and 90% for predicting no change", "least_change_taken_as_resolved": "57%"}, "Tauc gap": {"bar": "missed, with an error in a change of 23%, against a bar of 9% and 39% for predicting no change", "least_change_taken_as_resolved": "26%"}, "mean bond length": {"bar": "missed, with an error in a change of 2.7% among films, against a bar of 2% and 22% for predicting no change", "least_change_taken_as_resolved": "4%"}, "mean coordination number": {"bar": "missed, with an error in a change of 13% (15% among films), against a bar of 10% and 69% for predicting no change", "least_change_taken_as_resolved": "17%"}}}, "density_g_per_cm3": {"mean": 6.498, "standard_error": 0.135, "cells": 6}, "youngs_modulus_gpa": {"mean": 81.545, "standard_error": 4.885, "cells": 6}, "refractive_index": {"mean": 2.039, "standard_error": 0.028, "cells": 4}, "static_dielectric_constant": {"mean": 15.474, "standard_error": 1.273, "cells": 4}, "tauc_gap_ev": {"mean": 4.522, "standard_error": 0.078, "cells": 4}, "mean_coordination": {"mean": 5.208, "standard_error": 0.07, "cells": 6}, "mean_bond_length_angstrom": {"mean": 1.922, "standard_error": 0.006, "cells": 6}, "formation_energy_ev_per_atom": {"mean": -2.893, "standard_error": 0.007, "cells": 6}, "reuss_lower_bound_on_youngs_modulus_gpa": 71.055, "neighbours": {"Ge": {"O": {"number": 4.1, "median_distance_angstrom": 1.755}}, "Hf": {"O": {"number": 6.071, "median_distance_angstrom": 2.086}}, "O": {"Ge": {"number": 0.299, "median_distance_angstrom": 1.755}, "Hf": {"number": 0.207, "median_distance_angstrom": 2.086}, "Ta": {"number": 1.455, "median_distance_angstrom": 1.94}, "Ti": {"number": 0.294, "median_distance_angstrom": 1.885}}, "Ta": {"O": {"number": 5.436, "median_distance_angstrom": 1.94}}, "Ti": {"O": {"number": 5.042, "median_distance_angstrom": 1.885}}}, "spectrum": {"note": "Near and below the gap it includes the defect states that so fast a quench leaves.", "photon_energy_ev": [3.5, 4.0, 4.5, 5.0, 5.5, 6.0, 6.5, 7.0, 7.5], "epsilon_2": [0.0, 0.001, 0.023, 0.465, 1.637, 2.932, 4.188, 4.773, 4.863]}, "notes_on_the_results": {"remarks": ["HSE06's highest filled and lowest empty levels at Γ, which may be a defect's, lie 4.79, 4.18, 4.53, 4.46 eV apart in the cells. It puts the six levels on each side of the gap 1.19 eV further apart, on average, than r²SCAN does.", "Tauc's line is fitted to the cells' mean r²SCAN spectrum of independent electrons, raised by that much, where α is 30,000 to 200,000 cm⁻¹. α first reaches 10,000 cm⁻¹ at 4.75 eV and 100,000 cm⁻¹ at 5.25 eV.", "The cells' own indices are 1.966, 2.103, 2.037, 2.046, and those cells' mean density is 6.538 g/cm³."]}, "run_times": ["melt and quench on the learned potential PET-MAD-S 1.6 (with VASP's single points, to correct its pressure), 6 runs (96 to 103 atoms): 8,172 to 16,192 s each on 4 vCPUs (AMD EPYC).", "r²SCAN+rVV10 relaxation in VASP, 6 runs (96 to 103 atoms): 836 to 5,919 s each on 16 vCPUs (AMD EPYC, Intel Xeon).", "r²SCAN response to a field in VASP, 4 runs (96 to 103 atoms): 1,675 to 2,764 s each on 16 vCPUs (AMD EPYC, Intel Xeon).", "r²SCAN+rVV10 force constants in VASP, 4 runs (96 to 103 atoms): 1,247 to 1,884 s each on 16 vCPUs (AMD EPYC, Intel Xeon).", "r²SCAN+rVV10 elastic constants in VASP, 6 runs (96 to 103 atoms): 1,409 to 2,669 s each on 16 vCPUs (AMD EPYC, Intel Xeon).", "HSE06 levels in VASP, 4 runs (96 to 103 atoms): 251 to 373 s each on 16 vCPUs (AMD EPYC, Intel Xeon).", "r²SCAN optical spectrum in VASP, 4 runs (96 to 103 atoms): 886 to 1,128 s each on 16 vCPUs (AMD EPYC, Intel Xeon)."]}